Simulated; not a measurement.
{"material": "RuAl(110) on Ta₃N₅(011) (pseudobrookite structure)", "family": "metal films on ceramics with which they would react", "design": {"metal": "RuAl(110)", "substrate": "Ta3N5(011)"}, "interface": "RuAl(110) on Ta₃N₅(011) (pseudobrookite structure)", "metal_structure": "caesium chloride", "model": "A clean film on a clean face, at 0 K. It is strained to a common cell with at least six of its atoms to a layer, and never to a smaller one or a multiple of that, even where the two lattices match, so it usually meets the face at many different sites. The work of adhesion is the work to part them, or twice the metal's surface energy if that is less. The contact angle follows from it by the Young–Dupré equation.", "method": "r²SCAN+rVV10 with PAW at 450 eV, in the DFT code. The learned potential PET-MAD searched for the face's reconstruction and the film's placing, and DFT relaxed the lowest that it found, with the ceramic's lower half held and the film's outer layers rigid. There is no dipole correction. Each material's crystal and surface energy, and an insulator's band edges, were calculated once beforehand, and aren't among this design's timed runs.", "check_against_measurements": {"summary": "This method failed its check. On 45 pairs that would react, changes in the work of adhesion were 1.3 J/m² from those of liquid drops, mostly read at second hand, where 0.45 was allowed and predicting none gives 0.94. Under half of the large changes had the right sign. The drops' works were divided by 0.78, for temperature. A real drop lies on the products of its reaction, while this film lies on the unreacted crystal. The angle was not scored, and the height and any barrier are unchecked.", "properties": {}}, "warnings": ["A barrier below about 1 eV may be no barrier at all, since r²SCAN's Fermi level stops near its own conduction edge, which lies up to 0.8 eV below HSE06's.", "The film is perfectly ordered, and none of its elements is let gather at a face. Its contact angle is only formal."], "work_of_adhesion_J_per_m2": 1.99, "work_to_part_J_per_m2": 1.99, "work_to_part_before_sides_relax_J_per_m2": 3.66, "work_to_part_by_PET_MAD_J_per_m2": 1.61, "given_back_as_sides_relax_J_per_m2": {"film": 0.53, "ceramic": 1.14}, "contact_angle_degrees": 105, "metal_surface_energy_J_per_m2": 2.7, "ceramic_surface_energy_mean_of_both_faces_J_per_m2": 1.81, "first_layer_above_highest_ceramic_atom_angstrom": 1.11, "first_layer_to_nearest_ceramic_atom": {"Al–N": {"least_angstrom": 1.91, "mean_angstrom": 2.52, "film_atoms": 9, "film_atoms_near_the_least": 5, "near_means_within_angstrom": 0.35}, "Al–Ta": {"least_angstrom": 2.55, "mean_angstrom": 3.15, "film_atoms": 9, "film_atoms_near_the_least": 2, "near_means_within_angstrom": 0.35}, "Ru–N": {"least_angstrom": 2.07, "mean_angstrom": 2.19, "film_atoms": 9, "film_atoms_near_the_least": 9, "near_means_within_angstrom": 0.35}, "Ru–Ta": {"least_angstrom": 2.37, "mean_angstrom": 2.85, "film_atoms": 9, "film_atoms_near_the_least": 5, "near_means_within_angstrom": 0.35}}, "in_the_top_angstrom_of_a_cell_of_the_bare_face": "2 N and 1 Ta", "area_angstrom2": 112.2, "film_principal_strains": [0.061, -0.0624], "angle_as_laid_between_film_shortest_in_plane_bond_and_face_shortest_repeat_degrees": 17.3, "k_mesh": [3, 2, 1], "electron_barrier_with_HSE06_edges_eV": 0.32, "ceramic_HSE06_gap_on_its_mesh_eV": 2.29, "barrier_range_over_the_middle_atoms_eV": 0.83, "barrier_definition": "The bulk's HSE06 conduction edge, lined up on the electrostatic potential at the slab's middle atoms, less the slab's r²SCAN+rVV10 Fermi level. The range is the span of those atoms' line-ups. That span is between single sites of a thin, relaxed slab, and isn't the mean's error. In 173 test designs the innermost atoms alone moved the mean by at most about 0.25 eV.", "bulk_HSE06_and_r2SCAN_edges_seconds_on_16_CPUs": 50, "crystals": ["Ta₃N₅ is indexed in Cmcm, with a = 3.869 Å, b = 10.242 Å, c = 10.269 Å, as DFT relaxed it. It started from the Crystallography Open Database's entry 1005006, which PET-MAD relaxed first.", "RuAl is indexed in Pm-3m, with a = 2.977 Å, as DFT relaxed it. It started from the Crystallography Open Database's entry 1527371, which PET-MAD relaxed first."], "structure_relaxed_by_PET_MAD": {"cell_angstrom": [[7.737, 0.0, 0.0], [0.0, 14.504, 0.0], [0.0, 0.0, 29.823]], "elements": ["N", "N", "Ta", "Ta", "N", "N", "N", "N", "Ta", "Ta", "N", "N", "Ta", "Ta", "N", "N", "N", "N", "Ta", "Ta", "N", "N", "Ta", "Ta", "N", "N", "N", "N", "Ta", "Ta", "N", "N", "N", "N", "Ta", "Ta", "N", "N", "N", "N", "Ta", "Ta", "N", "N", "Ta", "Ta", "N", "N", "N", "N", "Ta", "Ta", "N", "N", "Ta", "Ta", "N", "N", "N", "N", "Ta", "Ta", "N", "N", "N", "N", "Ta", "Ta", "N", "N", "N", "N", "Ta", "Ta", "N", "N", "Ta", "Ta", "N", "N", "N", "N", "Ta", "Ta", "N", "N", "Ta", "Ta", "N", "N", "N", "N", "Ta", "Ta", "N", "N", "Al", "Al", "Al", "Al", "Al", "Al", "Al", "Al", "Al", "Ru", "Ru", "Ru", "Ru", "Ru", "Ru", "Ru", "Ru", "Ru", "Al", "Al", "Al", "Al", "Al", "Al", "Al", "Al", "Al", "Ru", "Ru", "Ru", "Ru", "Ru", "Ru", "Ru", "Ru", "Ru", "Al", "Al", "Al", "Al", "Al", "Al", "Al", "Al", "Al", "Ru", "Ru", "Ru", "Ru", "Ru", "Ru", "Ru", "Ru", "Ru", "Al", "Al", "Al", "Al", "Al", "Al", "Al", "Al", "Al", "Ru", "Ru", "Ru", "Ru", "Ru", "Ru", "Ru", "Ru", "Ru"], "positions_angstrom": [[3.867, 0.486, 5.5], [7.736, 0.486, 5.5], [1.933, 0.305, 6.056], [5.802, 0.305, 6.056], [7.736, 6.814, 6.424], [3.868, 6.814, 6.424], [1.934, 9.302, 6.699], [5.802, 9.302, 6.699], [7.737, 8.591, 7.091], [3.868, 8.591, 7.091], [1.933, 13.097, 6.981], [5.802, 13.097, 6.981], [1.934, 11.202, 7.47], [5.802, 11.202, 7.47], [7.736, 3.656, 7.608], [3.868, 3.656, 7.608], [7.737, 10.793, 7.864], [3.868, 10.793, 7.864], [1.933, 3.276, 8.118], [5.802, 3.276, 8.118], [1.933, 1.162, 7.839], [5.802, 1.162, 7.839], [7.736, 5.824, 8.02], [3.868, 5.824, 8.02], [1.934, 5.338, 8.497], [5.802, 5.338, 8.497], [7.737, 7.782, 8.84], [3.868, 7.782, 8.84], [1.934, 14.047, 8.973], [5.802, 14.047, 8.973], [1.934, 11.832, 9.39], [5.802, 11.832, 9.39], [7.737, 13.71, 9.492], [3.868, 13.71, 9.492], [7.737, 11.438, 9.862], [3.868, 11.438, 9.862], [1.933, 3.105, 10.029], [5.802, 3.105, 10.029], [7.737, 5.566, 10.435], [3.868, 5.566, 10.435], [1.934, 5.056, 10.703], [5.803, 5.056, 10.703], [0.0, 9.701, 10.712], [3.869, 9.701, 10.712], [0.0, 7.664, 10.85], [3.869, 7.664, 10.85], [1.934, 0.124, 11.139], [5.803, 0.124, 11.139], [1.934, 7.185, 11.331], [5.803, 7.185, 11.331], [-0.013, 14.169, 11.659], [3.872, 14.176, 11.673], [0.006, 12.153, 11.805], [3.862, 12.144, 11.814], [1.941, 2.177, 11.787], [5.798, 2.218, 11.82], [7.735, 1.716, 12.148], [3.875, 1.727, 12.099], [1.928, 4.115, 12.428], [5.795, 4.129, 12.464], [7.718, 10.409, 12.64], [3.839, 10.387, 12.635], [7.742, 8.198, 12.905], [3.879, 8.179, 12.953], [1.909, 10.054, 13.148], [5.778, 10.106, 13.193], [1.927, 7.867, 13.346], [5.83, 7.891, 13.386], [7.694, 14.074, 13.779], [3.826, 14.102, 13.815], [1.948, 1.948, 14.002], [5.803, 1.938, 14.09], [7.771, 1.517, 14.5], [3.851, 1.563, 14.578], [1.964, 6.062, 14.231], [5.93, 6.106, 14.214], [1.922, 4.022, 14.354], [5.825, 4.01, 14.438], [7.726, 11.201, 14.667], [3.773, 11.096, 14.71], [7.761, 3.649, 14.932], [3.869, 3.665, 14.957], [1.826, 10.532, 15.265], [5.826, 10.659, 15.248], [1.93, 8.538, 15.378], [6.107, 8.627, 15.417], [7.674, 13.162, 15.498], [3.733, 12.96, 15.392], [1.854, 12.53, 16.142], [5.702, 12.658, 15.846], [7.871, 0.724, 16.302], [3.556, 1.016, 16.421], [2.257, 6.761, 16.029], [6.045, 6.774, 16.046], [7.847, 6.201, 16.801], [4.138, 6.379, 16.427], [6.893, 2.114, 17.893], [9.596, 3.611, 18.056], [7.002, 7.071, 18.384], [12.162, 5.164, 17.953], [9.494, 8.605, 18.158], [7.157, 11.698, 18.177], [11.988, 10.077, 18.065], [9.64, 13.359, 18.042], [12.226, 0.32, 17.981], [7.182, -0.301, 17.956], [9.559, 1.239, 17.644], [6.981, 4.559, 17.726], [12.043, 2.747, 17.563], [9.34, 6.038, 18.233], [6.542, 9.369, 17.493], [11.96, 7.637, 18.076], [9.656, 10.997, 17.846], [12.558, 12.443, 17.785], [8.333, 0.496, 20.075], [10.859, 2.062, 20.006], [8.15, 5.27, 20.24], [13.401, 3.661, 20.004], [10.835, 6.907, 20.2], [8.265, 10.171, 20.102], [13.356, 8.539, 20.136], [10.908, 11.758, 20.096], [13.473, 13.346, 20.116], [13.404, 1.264, 20.031], [8.219, 2.879, 20.003], [13.383, 6.083, 20.114], [10.874, 4.47, 20.052], [8.253, 7.771, 20.211], [13.445, 10.92, 20.107], [10.799, 9.356, 20.149], [8.323, 12.58, 20.136], [10.9, -0.348, 20.033], [6.974, 2.073, 22.217], [9.553, 3.685, 22.217], [6.974, 6.908, 22.217], [12.132, 5.296, 22.217], [9.553, 8.519, 22.217], [6.974, 11.742, 22.217], [12.132, 10.131, 22.217], [9.553, 13.354, 22.217], [12.132, 0.462, 22.217], [6.974, -0.344, 22.218], [9.553, 1.267, 22.218], [6.974, 4.49, 22.218], [12.132, 2.879, 22.218], [9.553, 6.102, 22.218], [6.974, 9.325, 22.218], [12.132, 7.713, 22.218], [9.553, 10.936, 22.218], [12.132, 12.548, 22.218], [8.264, 0.462, 24.322], [10.843, 2.073, 24.322], [8.264, 5.296, 24.322], [13.422, 3.685, 24.322], [10.843, 6.908, 24.322], [8.264, 10.131, 24.322], [13.422, 8.519, 24.322], [10.843, 11.742, 24.322], [13.422, 13.354, 24.322], [13.422, 1.267, 24.323], [8.264, 2.879, 24.323], [13.422, 6.102, 24.323], [10.843, 4.49, 24.323], [8.264, 7.713, 24.323], [13.422, 10.936, 24.323], [10.843, 9.325, 24.323], [8.264, 12.548, 24.323], [10.843, -0.344, 24.323]]}, "structure_relaxed_by_DFT": {"cell_angstrom": [[7.737, 0.0, 0.0], [0.0, 14.504, 0.0], [0.0, 0.0, 29.823]], "elements": ["N", "N", "Ta", "Ta", "N", "N", "N", "N", "Ta", "Ta", "N", "N", "Ta", "Ta", "N", "N", "N", "N", "Ta", "Ta", "N", "N", "Ta", "Ta", "N", "N", "N", "N", "Ta", "Ta", "N", "N", "N", "N", "Ta", "Ta", "N", "N", "N", "N", "Ta", "Ta", "N", "N", "Ta", "Ta", "N", "N", "N", "N", "Ta", "Ta", "N", "N", "Ta", "Ta", "N", "N", "N", "N", "Ta", "Ta", "N", "N", "N", "N", "Ta", "Ta", "N", "N", "N", "N", "Ta", "Ta", "N", "N", "Ta", "Ta", "N", "N", "N", "N", "Ta", "Ta", "N", "N", "Ta", "Ta", "N", "N", "N", "N", "Ta", "Ta", "N", "N", "Al", "Al", "Al", "Al", "Al", "Al", "Al", "Al", "Al", "Ru", "Ru", "Ru", "Ru", "Ru", "Ru", "Ru", "Ru", "Ru", "Al", "Al", "Al", "Al", "Al", "Al", "Al", "Al", "Al", "Ru", "Ru", "Ru", "Ru", "Ru", "Ru", "Ru", "Ru", "Ru", "Al", "Al", "Al", "Al", "Al", "Al", "Al", "Al", "Al", "Ru", "Ru", "Ru", "Ru", "Ru", "Ru", "Ru", "Ru", "Ru", "Al", "Al", "Al", "Al", "Al", "Al", "Al", "Al", "Al", "Ru", "Ru", "Ru", "Ru", "Ru", "Ru", "Ru", "Ru", "Ru"], "positions_angstrom": [[3.867, 0.486, 5.5], [7.736, 0.486, 5.5], [1.933, 0.305, 6.056], [5.802, 0.305, 6.056], [7.736, 6.814, 6.424], [3.868, 6.814, 6.424], [1.934, 9.302, 6.699], [5.802, 9.302, 6.699], [7.737, 8.591, 7.091], [3.868, 8.591, 7.091], [1.933, 13.097, 6.981], [5.802, 13.097, 6.981], [1.934, 11.202, 7.47], [5.802, 11.202, 7.47], [7.736, 3.656, 7.608], [3.868, 3.656, 7.608], [7.737, 10.793, 7.864], [3.868, 10.793, 7.864], [1.933, 3.276, 8.118], [5.802, 3.276, 8.118], [1.933, 1.162, 7.839], [5.802, 1.162, 7.839], [7.736, 5.824, 8.02], [3.868, 5.824, 8.02], [1.934, 5.338, 8.497], [5.802, 5.338, 8.497], [7.737, 7.782, 8.84], [3.868, 7.782, 8.84], [1.934, 14.047, 8.973], [5.802, 14.047, 8.973], [1.934, 11.832, 9.39], [5.802, 11.832, 9.39], [7.737, 13.71, 9.492], [3.868, 13.71, 9.492], [7.737, 11.438, 9.862], [3.868, 11.438, 9.862], [1.933, 3.105, 10.029], [5.802, 3.105, 10.029], [7.737, 5.566, 10.435], [3.868, 5.566, 10.435], [1.934, 5.056, 10.703], [5.803, 5.056, 10.703], [0.0, 9.701, 10.712], [3.869, 9.701, 10.712], [0.0, 7.664, 10.85], [3.869, 7.664, 10.85], [1.934, 0.124, 11.139], [5.803, 0.124, 11.139], [1.934, 7.185, 11.331], [5.803, 7.185, 11.331], [-0.01, 14.159, 11.671], [3.876, 14.152, 11.682], [0.01, 12.148, 11.786], [3.839, 12.136, 11.798], [1.942, 2.179, 11.784], [5.799, 2.236, 11.829], [7.733, 1.725, 12.12], [3.873, 1.712, 12.106], [1.945, 4.126, 12.409], [5.77, 4.146, 12.451], [7.721, 10.405, 12.645], [3.831, 10.381, 12.65], [7.744, 8.197, 12.9], [3.863, 8.179, 12.946], [1.904, 10.012, 13.171], [5.776, 10.111, 13.167], [1.914, 7.843, 13.372], [5.822, 7.889, 13.379], [7.741, 14.082, 13.758], [3.856, 14.082, 13.769], [1.948, 1.93, 13.965], [5.8, 1.944, 14.036], [7.752, 1.504, 14.475], [3.859, 1.521, 14.527], [1.952, 6.038, 14.251], [5.908, 6.097, 14.168], [1.922, 4.017, 14.328], [5.81, 4.058, 14.455], [7.728, 11.203, 14.65], [3.773, 11.106, 14.703], [7.765, 3.644, 14.881], [3.855, 3.622, 14.998], [1.862, 10.519, 15.281], [5.836, 10.658, 15.225], [1.946, 8.526, 15.416], [6.106, 8.646, 15.38], [7.673, 13.168, 15.482], [3.753, 13.015, 15.406], [1.852, 12.563, 16.113], [5.713, 12.664, 15.813], [7.713, 0.763, 16.297], [3.635, 0.804, 16.333], [2.329, 6.736, 16.049], [6.055, 6.809, 16.02], [7.792, 6.236, 16.801], [4.191, 6.291, 16.393], [6.887, 2.068, 17.784], [9.645, 3.588, 18.007], [7.006, 7.053, 18.378], [12.232, 5.125, 17.907], [9.43, 8.6, 18.102], [7.196, 11.652, 18.166], [11.983, 10.066, 18.054], [9.683, 13.348, 18.013], [12.214, 0.302, 17.974], [7.203, -0.357, 17.964], [9.559, 1.218, 17.577], [7.012, 4.523, 17.671], [12.052, 2.718, 17.454], [9.357, 6.019, 18.195], [6.53, 9.379, 17.499], [11.982, 7.622, 18.037], [9.667, 10.976, 17.803], [12.584, 12.419, 17.785], [8.377, 0.468, 20.06], [10.87, 2.04, 19.976], [8.154, 5.228, 20.19], [13.442, 3.626, 19.969], [10.86, 6.885, 20.155], [8.264, 10.146, 20.067], [13.348, 8.514, 20.114], [10.918, 11.719, 20.071], [13.486, 13.317, 20.091], [13.43, 1.231, 19.971], [8.223, 2.835, 19.916], [13.393, 6.052, 20.077], [10.906, 4.465, 19.974], [8.281, 7.737, 20.188], [13.442, 10.896, 20.064], [10.797, 9.312, 20.081], [8.356, 12.557, 20.096], [10.915, -0.381, 19.996], [6.986, 2.047, 22.156], [9.566, 3.658, 22.156], [6.986, 6.881, 22.156], [12.145, 5.27, 22.156], [9.566, 8.493, 22.156], [6.986, 11.716, 22.156], [12.145, 10.104, 22.156], [9.566, 13.327, 22.156], [12.145, 0.435, 22.156], [6.986, -0.371, 22.156], [9.565, 1.241, 22.156], [6.986, 4.464, 22.156], [12.145, 2.852, 22.156], [9.565, 6.075, 22.156], [6.986, 9.298, 22.156], [12.145, 7.687, 22.156], [9.565, 10.91, 22.156], [12.145, 12.522, 22.156], [8.276, 0.435, 24.261], [10.855, 2.047, 24.261], [8.276, 5.27, 24.261], [13.434, 3.658, 24.261], [10.855, 6.881, 24.261], [8.276, 10.104, 24.261], [13.434, 8.493, 24.261], [10.855, 11.716, 24.261], [13.434, 13.327, 24.261], [13.434, 1.241, 24.261], [8.276, 2.852, 24.261], [13.434, 6.075, 24.261], [10.855, 4.464, 24.261], [8.276, 7.687, 24.261], [13.434, 10.91, 24.261], [10.855, 9.298, 24.261], [8.276, 12.522, 24.261], [10.855, -0.371, 24.261]]}, "notes_on_the_results": {"warnings": ["By PET-MAD's energies of known phases, these two would react, by 0.19 eV an atom. This is their contact before any new phase has grown."]}, "run_times": ["search of a film's placings with PET-MAD (168 atoms): 182 s on 16 vCPUs (AMD EPYC).", "r²SCAN+rVV10 relaxation of a slab, 5 runs (72 to 168 atoms): 96 to 704 s each on 16 vCPUs (Intel Xeon).", "r²SCAN+rVV10 levels of a slab (168 atoms): 96 s on 16 vCPUs (AMD EPYC)."]}